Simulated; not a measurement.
{"formula": "V6FeGa", "space_group": "Pm-3", "property": "plasma frequency and Fermi velocity", "method": {"name": "r²SCAN", "program": "The DFT code and BoltzTraP2 26.3.1", "known_error": "In our tests on 28 metals, its plasma frequencies missed the measured ones by 13% in the median and were mostly too high, most of all in the magnets Fe and FeSn, at 1.7 and 2.6 times the measured."}, "notes": ["BoltzTraP2 interpolated the bands from 295 irreducible k-points. The sums over the Fermi surface are at 300 K, without spin–orbit coupling. The plasma frequency is Drude's, unscreened. All electrons are taken to have one mean free path λ, which isn't calculated. Correlations that make electrons heavier are left out.", "These are the figures of the magnetic order that is given, and can change much with that order.", "The remaining notes are on the crystal's structure and ground state.", "r²SCAN puts the magnetic metals Cr, Fe and Co too low in energy beside many of their compounds, so one that has been made can seem unstable, most of all where that element is among its competing phases.", "r²SCAN can give a metal moments that are too large, or that the real one lacks, and can choose the wrong order."], "values": {"plasma_frequency_eV": 3.1, "rms_fermi_velocity_1e5_m_per_s": 2.73, "resistivity_times_mean_free_path_1e-16_ohm_m2": 15.0, "spin_polarisation_of_current_percent": -28}, "structure": {"cell": {"a": 4.699}, "sites": [["V", "6f", 0.2421, 0, 0.5], ["Fe", "1a", 0, 0, 0], ["Ga", "1b", 0.5, 0.5, 0.5]], "relaxed_in": "r²SCAN", "starting_structure": "a calculated one from the Open Quantum Materials Database"}, "ground_state": {"method": "r²SCAN", "program": "dft", "energy_above_hull_meV_per_atom": 20, "magnetic_order": "ferrimagnetic"}, "notes_on_the_results": {"notes": ["The mean plasma frequency is 1.87 eV for the majority spin and 2.48 eV for the minority spin, which add in squares. In these sums the two spins have 0.31 and 0.33 states per eV and atom, with root-mean-square velocities of 2.36 and 3.03 × 10⁵ m/s. With one relaxation time, the current's spin polarisation is 28%, in favour of the minority spin."]}, "run_times": {"this_property": ["r²SCAN single point with band energies (8 atoms, 864 k-points, bands at 48 k-points, spin-polarised): 25 s on 4 vCPUs (AMD EPYC).", "r²SCAN single point with band energies, 4 runs (8 atoms, 864 k-points, spin-polarised): from 15 s (bands at 121 k-points) to 22 s (bands at 320 k-points) on 16 vCPUs (AMD EPYC), summing to 73 s.", "BoltzTraP2, band interpolation and Boltzmann transport, 3 runs (8 atoms, 15 bands): from 7 s (48 irreducible k-points) to 9 s (295 irreducible k-points) on 4 vCPUs (AMD EPYC), summing to 23 s.", "Together these used 23 vCPU-minutes."]}}